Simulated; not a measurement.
{"formula": "Ce5P4S", "space_group": "Immm", "property": "relaxed structure and formation energy", "method": {"name": "r²SCAN", "program": "dft", "known_error": "On compounds other than oxides and halides in our tests, it missed measured formation enthalpies by 0.06 eV per atom and volumes by 1.6% on average. Its competing phases and elements may have used any of our builds. Put on one zero, their energies agreed within 0.13 meV per atom in nine of ten, but about one magnetic run in fifty ended in another state."}, "notes": ["A learned potential took the relaxation's first steps, and DFT finished it. No distortion of lower symmetry was looked for, except any that an order of spins or orbitals brings, so the crystal may be unstable against one.", "The hull is built from a list of measured and predicted phases of these elements, in the same method. Most of those were relaxed by a learned potential and then loosely by DFT, which in a few left the potential's cell as it was.", "The states at the Fermi level are averaged over about 0.1 eV.", "A label such as Ce1 counts that element's sites, in the structure's order.", "The formation energy is relative to fcc Ce, black P (measured enthalpies usually start from red P or else from white P, which lies higher) and orthorhombic S₈.", "r²SCAN leaves the 4f electron of trivalent Ce at the Fermi level, which can make an insulator a metal. A partly filled 4f shell has several states in r²SCAN, and a calculation can end in one that is up to 0.1 eV per atom above the lowest.", "r²SCAN can give a metal moments that are too large, or that the real one lacks, and can choose the wrong order.", "The moment on Ce is the spin alone, without the orbital moment, which opposes the spin and is usually larger."], "caution": "Some of these results are doubtful; see the notes after them.", "values": {"formation_energy_eV_per_atom": -1.914, "energy_above_hull_meV_per_atom": 3, "cohesive_energy_eV_per_atom": 5.55, "band_gap_eV": 0.0, "states_at_fermi_level_per_eV_per_atom": 0.52, "unenhanced_sommerfeld_coefficient_mJ_per_K2_per_mol_of_atoms": 1.22, "density_g_per_cm3": 5.48, "volume_Å3_per_atom": 25.94, "magnetic_order": "ferromagnetic", "kind_of_order_is_decided_in_this_method": false, "net_moment_μB_per_formula_unit": 5.03, "dimensions_of_bonding": 3, "is_polar": false, "nearest_neighbours_Å": {"Ce–P": 2.92, "Ce–S": 2.96}, "neighbours": {"Ce1": "4 P at 2.95 Å and 2 S at 2.96 Å [CeP₄S₂ octahedron]", "Ce2": "6 P (2 at 2.96, 2 at 2.97 and 2 at 2.98 Å) [CeP₆ octahedron]", "Ce3": "4 P (2 at 2.92 and 2 at 2.96 Å) and 2 S at 2.99 Å [CeP₄S₂ octahedron]", "P1": "6 Ce (2 at 2.95, 2 at 2.96 and 2 at 2.98 Å)", "P2": "6 Ce (2 at 2.92, 2 at 2.96 and 2 at 2.97 Å)", "S": "6 Ce (2 at 2.96 and 4 at 2.99 Å)"}, "lowest_mixture_of_other_formulas": [{"formula": "Ce6P5S", "space_group": "C2/m", "share_of_atoms": 0.6, "formation_energy_eV_per_atom": -1.895, "structure_is_from": "Alexandria"}, {"formula": "Ce4P3S", "space_group": "Cmmm", "share_of_atoms": 0.4, "formation_energy_eV_per_atom": -1.951, "structure_is_from": "Alexandria"}], "energy_above_that_mixture_meV_per_atom": 3}, "structure": {"cell": {"a": 4.188, "b": 5.917, "c": 20.939}, "sites": [["Ce", "2a", 0, 0, 0], ["Ce", "4i", 0, 0, 0.2001], ["Ce", "4i", 0, 0, 0.3978], ["P", "4j", 0.5, 0, 0.0989], ["P", "4j", 0.5, 0, 0.3006], ["S", "2d", 0.5, 0, 0.5]], "relaxed_in": "r²SCAN", "before_relaxation": {"source": "a calculated one from the Alexandria database", "space_group": "Immm", "cell": {"a": 4.082, "b": 5.768, "c": 20.397}, "sites": [["Ce", "2a", 0, 0, 0], ["Ce", "4i", 0, 0, 0.2001], ["Ce", "4i", 0, 0, 0.3996], ["P", "4j", 0.5, 0, 0.0996], ["P", "4j", 0.5, 0, 0.3004], ["S", "2d", 0.5, 0, 0.5]]}}, "notes_on_the_results": {"notes": ["Through their 4 P and 2 S, Ce1 and Ce3 each share edges with 12 Ce, and corners with 6 Ce (Ce–S/P–Ce 177 to 180°). Through its 6 P, Ce2 shares edges with 12 Ce, and corners with 6 Ce (Ce–P–Ce 179°).", "Another structure of this formula, one built by analogy with a form of U₅P₄S, in space group R-3m, lies 9 meV per atom above the crystal.", "The relaxed crystal is itself among the listed phases, one from Alexandria.", "The magnetic order is undecided, since the lowest states are too close to rank with confidence.", "The magnetic order is in doubt, since the runs that ranked the orders may have filled the orbitals differently."]}, "run_times": {"relaxation_and_ground_state": ["The learned potential PET-MAD, first guess at the structure, which DFT may not use (10 atoms): 8 s on 4 vCPUs (Intel Xeon).", "r²SCAN single point, 2 runs (10 atoms): 7 s (120 k-points, light settings) and 10 s (40 k-points, spin-polarised) on 4 vCPUs (Intel Xeon).", "r²SCAN relaxation, 3 runs (spin-polarised): from 68 s (10 atoms, 160 k-points, 6 steps) to 17 min (40 atoms, 42 k-points, 4 steps) on 16 vCPUs, summing to 23 min.", "r²SCAN relaxation, 2 runs (40 atoms, spin-polarised): 40 min (42 k-points, 5 steps) and 74 min (96 k-points, 4 steps) on 32 vCPUs (Intel Xeon).", "r²SCAN single point, 11 runs (10 atoms, spin-polarised, light settings): from 92 s to 6.9 min (both of those: 120 k-points) on 4 vCPUs (Intel Xeon), summing to 47 min.", "r²SCAN single point, 21 runs (spin-polarised): from 42 s (20 atoms, 60 k-points, light settings) to 13 min (40 atoms, 96 k-points) on 16 vCPUs, summing to 69 min.", "r²SCAN single point, 2 runs (40 atoms, 96 k-points, spin-polarised): 19 to 30 min each on 32 vCPUs (Intel Xeon).", "r²SCAN single point with band energies (10 atoms, 336 k-points, bands at 185 k-points, spin-polarised): 3.5 min on 16 vCPUs (Intel Xeon).", "Together these used 115 vCPU-hours."]}}